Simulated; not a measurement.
{"formula": "Ca3Fe3N5", "space_group": "P-1", "property": "core-level shift in X-ray photoemission", "of": {"line": "N 1s", "reference": "TiN, in space group 225"}, "method": {"name": "r²SCAN without spin–orbit coupling, with a core electron taken out of one atom in a supercell of 88 atoms, and the valence electrons relaxed (ΔSCF). Our own script subtracts the reference crystal's result", "program": "VASP 6.6.1, with our DFT code and pydefect 0.10.1 for a charged supercell's images", "known_error": "Our only tests on magnets were ten lines of Fe, Co, Ni, NiO, Co₃Sn₂S₂, CuBi₂O₄ and VN (to which r²SCAN gives moments), of which divalent Cu's lay 1.5 eV below the measured one, and the others from 0.7 below to 0.4 above, while in ionic oxides without moments most lines were about 1 eV too high."}, "notes": ["The spins were started in the crystal's antiferromagnetic order. The reference, TiN, is calculated with no moments allowed, so any shift includes what the moments themselves do.", "The hole leaves the supercell charged. The screening part includes a correction of +0.19 eV for its periodic images, with the electrons' permittivity of 8.9 to 10.8 that our DFT code gives in PBEsol+U.", "Counted from the valence band's top, as the known error's measurements of such crystals are too, a shift tells as much of that top as of the atom's charge. Counted from the Fermi level, as most spectra are, the line would lie higher by up to that top's real distance from the conduction band. The top is r²SCAN's, whose error differs between kinds of state, so a small shift between two crystals with unlike tops may be the functional's.", "The sites of N are numbered as the structure lists them, and a value without a site is the mean over its atoms.", "A positive shift is a higher binding energy than the reference's. The initial-state part is from the level's depth in the ground state, and the screening part is positive where the hole is screened less well than in the reference. Satellites, vibrations and surfaces are left out.", "The level's depth is from the crystal's own cell, and the screening part from two runs of the supercell with the same settings, with the hole and without. There the hole's atom is a species of its own, and the others may have softer PAW files.", "The reference was calculated at its measured structure.", "The remaining notes are on the crystal's structure and ground state.", "r²SCAN can choose the wrong magnetic order, or give one to a crystal that really has none."], "caution": "The crystal's structure or ground state is in some doubt; see the notes after the results.", "values": {"binding_energy_from_the_valence_band_top_eV": 395.9, "binding_energy_shift_eV": -1.27, "initial_state_part_eV": -1.26, "screening_part_eV": -0.01, "binding_energy_from_the_valence_band_top_by_site_eV": {"N1": 396.17, "N2": 395.76, "N3": 395.65, "N4": 395.73, "N5": 396.17}, "binding_energy_shift_by_site_eV": {"N1": -1.0, "N2": -1.41, "N3": -1.52, "N4": -1.44, "N5": -1.0}, "initial_state_part_by_site_eV": {"N1": -0.99, "N2": -1.31, "N3": -1.58, "N4": -1.43, "N5": -0.99}, "screening_part_by_site_eV": {"N1": -0.01, "N2": -0.1, "N3": 0.07, "N4": -0.01, "N5": -0.01}, "counted_from": "the valence band's top", "reference_counted_from": "the Fermi level"}, "structure": {"cell": {"a": 5.647, "b": 6.917, "c": 8.356, "alpha": 107.87, "beta": 106.69, "gamma": 94.9}, "sites": [["Ca", "2i", 0.1556, 0.1637, 0.1985], ["Ca", "2i", 0.1719, 0.372, 0.8873], ["Ca", "2i", 0.3051, 0.9173, 0.6029], ["Fe", "2i", 0.1972, 0.4478, 0.5696], ["Fe", "2i", 0.3874, 0.6289, 0.291], ["Fe", "2i", 0.4073, 0.825, 0.975], ["N", "2i", 0.1099, 0.5681, 0.3793], ["N", "2i", 0.245, 0.7331, 0.1099], ["N", "2i", 0.2525, 0.027, 0.8899], ["N", "2i", 0.327, 0.1994, 0.5066], ["N", "2i", 0.4747, 0.6038, 0.7936]], "relaxed_in": "r²SCAN", "starting_structure": "a calculated one from the Materials Project"}, "ground_state": {"method": "r²SCAN", "program": "our DFT code", "energy_above_hull_meV_per_atom": 0, "magnetic_order": "antiferromagnetic"}, "notes_on_the_results": {"notes": ["The remaining notes are on the crystal's structure and ground state.", "Without a U, the gap in r²SCAN of a compound with moments on an open d shell can be several times too narrow."]}, "run_times": {"this_property": ["Our DFT code, PBEsol+U DFPT permittivity and Born charges with their ground state (44 atoms, 64 k-points, further k-points of its own for the field's response, spin-polarised): 5.5 min on 16 vCPUs (Intel Xeon).", "pydefect, image-charge correction: 2 s on 4 vCPUs (AMD EPYC).", "Its runs, timed or not, include those on its reference."]}}